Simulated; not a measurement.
{"formula": "Ag2ScNpO6", "space_group": "P2_1/c", "property": "Mössbauer parameters", "of": {"nucleus": "237Np"}, "method": {"name": "r²SCAN", "program": "dft", "known_error": "In our tests its isomer shifts missed 6 measured ones by 6 mm/s on average, of a range of 92."}, "notes": ["The parameters are for atoms at rest. They are calculated with harder PAW data than usual. Velocities are for the γ ray of 59.54 keV. The coupling is eQVzz, for the ground level's tabulated quadrupole moment Q of +3886 mb (Stone, IAEA, INDC(NDS)-0833, 2021).", "The isomer shift is against NpAl₂, from the density at the nucleus by a straight line that is fitted to the measured shifts of 6 sites. So few sites, of which only one is in a metal, make the known error itself unsure. The one of Np(VI) was missed by 16 mm/s when it was left out of the fit. We haven't compared this nucleus's calculated couplings with measured ones.", "Spin–orbit coupling is left out, which can move the gradients at and beside Np. In our tests it moved some heavy elements' by next to nothing, and Bi's in Bi₂Se₃ by over half.", "The remaining notes are on the crystal's structure and ground state.", "Where empty 5f levels set the gap, that in r²SCAN can be far narrower than a hybrid functional's, and we haven't tested it against measurement.", "With spin–orbit coupling a gap in r²SCAN is usually too narrow, so it needn't be nearer the real one than the gap without."], "structure": {"cell": {"a": 5.603, "b": 5.719, "c": 9.793, "beta": 124.91}, "sites": [["Ag", "4e", 0.2462, 0.023, 0.7513], ["Sc", "2a", 0, 0, 0], ["Np", "2d", 0.5, 0, 0.5], ["O", "4e", 0.1644, 0.2025, 0.4538], ["O", "4e", 0.2582, 0.7115, 0.4563], ["O", "4e", 0.3409, 0.0237, 0.2545]], "relaxed_in": "r²SCAN", "starting_structure": "a calculated one from the Alexandria database"}, "values": {"sites": {"Np": {"isomer_shift_mm_per_s": -79, "quadrupole_coupling_mm_per_s": null}}}, "ground_state": {"method": "r²SCAN", "program": "dft", "energy_above_hull_meV_per_atom": 46, "magnetic_order": "none"}, "notes_on_the_results": {"notes": ["At Np the calculation gives a quadrupole coupling eQVzz of −16.83 mm/s, from Vzz = −8.60 at 73° to its shortest bond (to O) and η = 0.61, with Vzz in 10²¹ V/m².", "No quadrupole coupling is given as a value, since the f shell may be partly filled, and this calculation can't be relied on for which of its orbitals are filled."]}, "run_times": {"this_property": ["r²SCAN single point with electric field gradients (20 atoms, 150 k-points, 800 eV cutoff): 33 s on 16 vCPUs (Intel Xeon)."]}}